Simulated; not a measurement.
{"formula": "V2CrB2", "space_group": "P4/mbm", "property": "magnetocrystalline anisotropy and orbital moments", "method": {"name": "r²SCAN with spin–orbit coupling, in the projected form, by second variation, summed by tetrahedra, without the spins' canting", "program": "dft", "known_error": "On 20 ferromagnetic metals in our tests, given their measured structures and orders, it had the measured easy direction for 16 and the anisotropy constant within a factor of two for 10, but another order can reverse its sign. r²SCAN has no unique form for spins that can tilt. On 60 random magnets with small cells, in the DFT code but with smearing, older PAW data and coarser k-meshes, the spin–orbit part in its multicollinear form, which we trust less, differed from the projected form's by a median of 21%, and had the other sign for 6."}, "notes": ["The anisotropy is for 0 K, and includes the dipolar energy. We haven't tested the orbital moments against measurements.", "The remaining notes are on the crystal's structure and ground state.", "r²SCAN puts the magnetic metals Cr, Fe and Co too low in energy beside many of their compounds, so one that has been made can seem unstable, most of all where that element is among its competing phases."], "caution": "The crystal's structure or ground state is in some doubt; see the notes after the results.", "values": {"anisotropy_constant_MJ_per_m3": -0.22, "anisotropy_energy_meV_per_magnetic_atom": -0.064, "easy_plane_at_right_angles_to": "c", "direction_is_clear_of_the_k_point_error": true, "orbital_moments_μB": {"spins along c": {"V": -0.004}, "spins along a": {"V": -0.005}}}, "structure": {"cell": {"a": 5.618, "c": 2.991}, "sites": [["V", "4g", 0.1786, 0.6786, 0], ["Cr", "2b", 0, 0, 0.5], ["B", "4h", 0.3872, 0.8872, 0.5]], "relaxed_in": "r²SCAN", "starting_structure": "a calculated one from the Alexandria database"}, "ground_state": {"method": "r²SCAN", "program": "dft", "energy_above_hull_meV_per_atom": 20, "magnetic_order": "ferrimagnetic"}, "notes_on_the_results": {"notes": ["Spin–orbit coupling is added to the collinear state by second variation. In r²SCAN the spin moments within atomic spheres are V −0.27, Cr 0.69 μB.", "The spins lie in the plane at right angles to c. Along c they cost 0.064 meV per magnetic atom more, so K = −0.216 MJ/m³, to within about 0.010 from the k-points and how they are summed.", "In meV per magnetic atom, the energy along a less that along c is made of −0.059 from spin–orbit coupling in second variation with smearing, −0.006 from removing the smearing and +0.001 from the dipolar fields between the atoms (without a sample's shape). Half the change in each element's spin–orbit energy is V −0.028, Cr −0.031, B +0.000. That splits what two elements cause together equally between them, and would add up to the first part if second order were exact.", "Orbital moments are means over a site's atoms, projected on orthogonalised (Löwdin) atomic orbitals, in second variation, and positive where parallel to the atom's spin.", "The dipolar part is summed over the spin density of the run without spin–orbit coupling. It leaves out each atom's field on itself, taking an atom to be all the points that lie nearest to it.", "In its projected form, r²SCAN sees the spin density only along the direction that is being tested, so a tilt of the spins away from that direction has no exchange field. Symmetry lets the spins cant when they lie along some of these directions. The projected form leaves out the energy of that canting, which can exceed the whole anisotropy, and reverse its sign.", "The finest k-mesh has 4,000 points. The directions' energies are summed on it by tetrahedra, which have no smearing but converge more slowly with the k-mesh. The density, the spin and orbital moments and the elements' shares have a Gaussian smearing of 0.1 eV. The PAW data and the cutoff, of 528 eV, are the defaults of the DFT code.", "The remaining notes are on the crystal's structure and ground state.", "DFT often gives a metal weak moments that the real one lacks, so this one's may not be real."]}, "run_times": {"this_property": ["r²SCAN single point (10 atoms, 500 k-points, spin-polarised): 29 s on 4 vCPUs (Intel Xeon).", "NumPy and SciPy, dipolar sum over the spin density: 6 s on 4 vCPUs (Intel Xeon).", "r²SCAN single point with force-theorem magnetic anisotropy, continued from the converged state (10 atoms, 500 k-points, 4,000-point k-mesh for the non-self-consistent bands, spin-polarised): 3.2 min on 4 vCPUs (Intel Xeon).", "Together these used 15 vCPU-minutes."]}}